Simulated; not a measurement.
{"formula": "Sc4NiIr3", "space_group": "I4/mmm", "property": "plasma frequency and Fermi velocity", "method": {"name": "r²SCAN", "program": "The DFT code and BoltzTraP2 26.3.1", "known_error": "In our tests on 28 metals, its plasma frequencies missed the measured ones by 13% in the median and were mostly too high, most of all in the magnets Fe and FeSn, at 1.7 and 2.6 times the measured."}, "notes": ["BoltzTraP2 interpolated the bands from 4606 irreducible k-points. The sums over the Fermi surface are at 300 K, without spin–orbit coupling. The plasma frequency is Drude's, unscreened. All electrons are taken to have one mean free path λ, which isn't calculated. Correlations that make electrons heavier are left out.", "These are the figures of the magnetic order that is given, and can change much with that order."], "caution": "The crystal's structure or ground state is in some doubt; see the notes after the results.", "structure": {"cell": {"a": 4.492, "c": 12.987}, "sites": [["Sc", "8g", 0, 0.5, 0.1239], ["Ni", "2a", 0, 0, 0], ["Ir", "2b", 0, 0, 0.5], ["Ir", "4e", 0, 0, 0.2493]], "relaxed_in": "r²SCAN", "starting_structure": "a calculated one from the Alexandria database"}, "values": {"plasma_frequency_eV": 3.67, "rms_fermi_velocity_1e5_m_per_s": 4.61, "resistivity_times_mean_free_path_1e-16_ohm_m2": 18.3, "lowest_plasma_frequency_eV": 3.22, "highest_plasma_frequency_eV": 4.43, "resistivity_times_mean_free_path_along_best_axis_1e-16_ohm_m2": 14.6, "resistivity_times_mean_free_path_along_worst_axis_1e-16_ohm_m2": 21.0}, "ground_state": {"method": "r²SCAN", "program": "dft", "energy_above_hull_meV_per_atom": 3, "magnetic_order": "antiferromagnetic", "kind_of_order_is_decided_in_this_method": false}, "notes_on_the_results": {"notes": ["The plasma frequency is 3.22 eV in the ab plane and 4.43 along c, with a root mean square of 3.67. On their own k-mesh, these sums have 0.40 states per eV and atom at the Fermi level.", "The resistivity times λ is 21.0 × 10⁻¹⁶ Ω m² in the ab plane and 14.6 along c, with a harmonic mean of 18.3.", "The remaining notes are on the crystal's structure and ground state.", "The magnetic order is undecided, since the lowest states are too close to rank with confidence. Only some starts reach its moments, and DFT often gives such a metal moments that the real one lacks, so this one's may not be real."]}, "run_times": {"this_property": ["r²SCAN single point with band energies, 25 runs (16 atoms, 400 k-points, spin-polarised): from 71 s (bands at 86 k-points) to 2.5 min (bands at 384 k-points) on 16 vCPUs (AMD EPYC), summing to 45 min.", "BoltzTraP2, band interpolation and Boltzmann transport, 4 runs (16 atoms, 16 bands): from 6 s (86 irreducible k-points) to 25 s (1,690 irreducible k-points) on 4 vCPUs (AMD EPYC), summing to 48 s.", "BoltzTraP2, band interpolation and Boltzmann transport (16 atoms, 16 bands, 4,606 irreducible k-points): 67 s on 32 vCPUs (AMD EPYC).", "Together these used 13 vCPU-hours."]}}